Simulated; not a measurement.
{"formula": "TlLaCl4", "space_group": "Pnma", "property": "electric field gradients and quadrupole couplings", "method": {"name": "r²SCAN+rVV10", "program": "dft", "known_error": "In our tests on 74 crystals, 83 quadrupole couplings of various elements lay typically 10% from the measured ones, and within 25% four times in five, though small ones can be far off."}, "notes": ["The gradients are for atoms at rest. Vzz is the tensor's principal value of largest size. A coupling is the size of eQVzz/h, for the isotope's tabulated quadrupole moment Q (Stone, IAEA, INDC(NDS)-0833, 2021). A site's number counts its element's sites in the structure's order.", "Spin–orbit coupling is left out, which can move the gradients at and beside Tl. In our tests it moved some heavy elements' by next to nothing, and Bi's in Bi₂Se₃ by over half.", "We haven't compared a gradient at Tl with measurement, so the known error doesn't cover it.", "The remaining notes are on the crystal's structure and ground state.", "Without spin–orbit coupling, the gap in r²SCAN+rVV10 of a halide of Tl or Pb is typically about 10% too narrow."], "caution": "Some of these results are doubtful; see the notes after them.", "structure": {"cell": {"a": 7.677, "b": 4.36, "c": 19.158}, "sites": [["Tl", "4c", 0.2181, 0.25, 0.206], ["La", "4c", 0.2511, 0.25, 0.9398], ["Cl", "4c", 0.009, 0.25, 0.0632], ["Cl", "4c", 0.0867, 0.25, 0.8021], ["Cl", "4c", 0.0971, 0.25, 0.3619], ["Cl", "4c", 0.1431, 0.25, 0.5394]], "relaxed_in": "r²SCAN+rVV10", "starting_structure": "a calculated one from the Alexandria database"}, "values": {"sites": {"Tl": {"Vzz_1e21_V_per_m2": -4.14, "asymmetry": 0.59}, "La": {"Vzz_1e21_V_per_m2": -3.42, "asymmetry": 0.49, "isotope": "139La", "quadrupole_coupling_size_MHz": 17.1, "highest_NQR_line_MHz": 3.56}, "Cl1": {"Vzz_1e21_V_per_m2": -3.4, "asymmetry": 0.94, "Vzz_axis": "at 77° to its shortest bond (to La)", "isotope": "35Cl", "quadrupole_coupling_size_MHz": 6.72, "highest_NQR_line_MHz": 3.82}, "Cl2": {"Vzz_1e21_V_per_m2": 2.84, "asymmetry": 0.37, "Vzz_axis": "towards a neighbouring La", "isotope": "35Cl", "quadrupole_coupling_size_MHz": 5.61, "highest_NQR_line_MHz": 2.87}, "Cl3": {"Vzz_1e21_V_per_m2": -5.52, "asymmetry": 0.12, "Vzz_axis": "at 89° to its shortest bond (to La)", "isotope": "35Cl", "quadrupole_coupling_size_MHz": 10.9, "highest_NQR_line_MHz": 5.46}, "Cl4": {"Vzz_1e21_V_per_m2": -3.28, "asymmetry": 0.58, "Vzz_axis": "at 72° to its shortest bond (to La)", "isotope": "35Cl", "quadrupole_coupling_size_MHz": 6.48, "highest_NQR_line_MHz": 3.41}}}, "ground_state": {"method": "r²SCAN+rVV10", "program": "dft", "energy_above_hull_meV_per_atom": 0, "magnetic_order": "none"}, "notes_on_the_results": {"notes": ["By Löwdin's projections, Cl1's p orbital along the axis of Vzz holds 1.83 electrons, and the two across it 1.79 each on average; Cl3's p orbital along the axis of Vzz holds 1.86 electrons, and the two across it 1.77 each on average; Cl4's p orbital along the axis of Vzz holds 1.86 electrons, and the two across it 1.80 each on average. These counts move charge from anions to cations, so they compare only between sites with like neighbours, and to about 0.03 electron. In our tests an imbalance of under 0.2 electron followed the gradient poorly.", "Where the asymmetry is near 1, Vzz's sign and axis say little."]}, "run_times": {"this_property": ["r²SCAN+rVV10 single point with electric field gradients (24 atoms, 56 k-points): 16 s on 16 vCPUs (Intel Xeon).", "r²SCAN+rVV10 single point (24 atoms, 56 k-points): 25 s on 16 vCPUs (Intel Xeon).", "Together these used 11 vCPU-minutes."]}}